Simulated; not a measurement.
{"formula": "Ag2PO4", "space_group": "P2_1/m", "property": "plasma frequency and Fermi velocity", "method": {"name": "r²SCAN", "program": "The DFT code and BoltzTraP2 26.3.1", "known_error": "In our tests on 28 metals, its plasma frequencies missed the measured ones by 13% in the median and were mostly too high, most of all in the magnets Fe and FeSn, at 1.7 and 2.6 times the measured."}, "notes": ["BoltzTraP2 interpolated the bands from 747 irreducible k-points. The sums over the Fermi surface are at 300 K, without spin–orbit coupling. The plasma frequency is Drude's, unscreened. All electrons are taken to have one mean free path λ, which isn't calculated. Correlations that make electrons heavier are left out.", "These are the figures of the magnetic order that is given, and can change much with that order.", "The remaining notes are on the crystal's structure and ground state.", "Without a U, r²SCAN can turn an insulating oxide or halide with moments into a metal.", "r²SCAN can give a metal moments that are too large, or that the real one lacks, and can choose the wrong order."], "caution": "Some of these results are doubtful; see the notes after them.", "structure": {"cell": {"a": 6.001, "b": 5.95, "c": 6.188, "beta": 107.19}, "sites": [["Ag", "2e", 0.1375, 0.25, 0.0397], ["Ag", "2e", 0.6554, 0.25, 0.3943], ["P", "2e", 0.6269, 0.25, 0.8522], ["O", "2e", 0.3725, 0.25, 0.8439], ["O", "2e", 0.793, 0.25, 0.0982], ["O", "4f", 0.3134, 0.5443, 0.2775]], "relaxed_in": "r²SCAN", "starting_structure": "a calculated one from the Alexandria database"}, "values": {"plasma_frequency_eV": 0.96, "rms_fermi_velocity_1e5_m_per_s": 1.49, "resistivity_times_mean_free_path_1e-16_ohm_m2": 89.9, "lowest_plasma_frequency_eV": 0.82, "highest_plasma_frequency_eV": 1.06, "resistivity_times_mean_free_path_along_best_axis_1e-16_ohm_m2": 79.3, "resistivity_times_mean_free_path_along_worst_axis_1e-16_ohm_m2": 121, "spin_polarisation_of_current_percent": -96}, "ground_state": {"method": "r²SCAN", "program": "dft", "energy_above_hull_meV_per_atom": 106, "magnetic_order": "ferromagnetic", "kind_of_order_is_decided_in_this_method": false}, "notes_on_the_results": {"notes": ["The plasma frequency is 1.06 eV at 14° from [10−1], 0.99 along b and 0.82 at 12° from [101], with a root mean square of 0.96.", "The resistivity times λ is 79.3 × 10⁻¹⁶ Ω m² at 12° from [10−1], 80.1 along b and 121 at 10° from [101], with a harmonic mean of 89.9.", "The mean plasma frequency is 0.14 eV for the majority spin and 0.95 eV for the minority spin, which add in squares. In these sums the two spins have 0.01 and 0.23 states per eV and atom, with root-mean-square velocities of 0.97 and 1.51 × 10⁵ m/s. With one relaxation time, the current's spin polarisation is 96%, in favour of the minority spin.", "In this method it has few carriers, whose number rests on a slight overlap of the bands, so these figures are only rough.", "The remaining notes are on the crystal's structure and ground state.", "The crystal's relaxation moved far from the starting structure.", "The crystal lies 106 meV per atom above another structure of this formula, one built by analogy with a form of Ag₂SO₄, in space group Fddd.", "The magnetic order is undecided, since the lowest states are too close to rank with confidence."]}, "run_times": {"this_property": ["r²SCAN single point with band energies, 6 runs (14 atoms, 448 k-points, spin-polarised): from 40 s (bands at 320 k-points) to 57 s (bands at 287 k-points) on 16 vCPUs (Intel Xeon), summing to 4.8 min.", "BoltzTraP2, band interpolation and Boltzmann transport, 3 runs (14 atoms, 8 bands): from 3 s (113 irreducible k-points) to 6 s (747 irreducible k-points) on 4 vCPUs (AMD EPYC), summing to 12 s.", "Together these used 78 vCPU-minutes."]}}